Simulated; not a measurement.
{"formula": "YMgPd4Zn2", "space_group": "R-3m", "property": "electric field gradients and quadrupole couplings", "method": {"name": "r²SCAN", "program": "our DFT code", "known_error": "In our tests on 74 crystals, 83 quadrupole couplings of various elements lay typically 10% from the measured ones, and within 25% four times in five, though small ones can be far off."}, "notes": ["The gradients are for atoms at rest. Vzz is the tensor's principal value of largest size. A coupling is the size of eQVzz/h, for the isotope's tabulated quadrupole moment Q (Stone, IAEA, INDC(NDS)-0833, 2021). A site's number counts its element's sites in the structure's order."], "caution": "Some of these results are doubtful; see the notes after them.", "structure": {"cell": {"a": 4.419, "c": 23.219}, "sites": [["Y", "3a", 0, 0, 0], ["Mg", "3b", 0, 0, 0.5], ["Pd", "6c", 0, 0, 0.1262], ["Pd", "6c", 0, 0, 0.3899], ["Zn", "6c", 0, 0, 0.2441]], "relaxed_in": "r²SCAN", "starting_structure": "a calculated one from the Alexandria database"}, "values": {"sites": {"Y": {"Vzz_1e21_V_per_m2": -4.11, "asymmetry": 0.0}, "Mg": {"Vzz_1e21_V_per_m2": -0.67, "asymmetry": 0.0, "isotope": "25Mg", "quadrupole_coupling_size_MHz": 3.22, "highest_NQR_line_MHz": 0.965}, "Pd1": {"Vzz_1e21_V_per_m2": 3.79, "asymmetry": 0.0, "isotope": "105Pd", "quadrupole_coupling_size_MHz": 60.5, "highest_NQR_line_MHz": 18.2}, "Pd2": {"Vzz_1e21_V_per_m2": 2.49, "asymmetry": 0.0, "isotope": "105Pd", "quadrupole_coupling_size_MHz": 39.8, "highest_NQR_line_MHz": 11.9}, "Zn": {"Vzz_1e21_V_per_m2": 3.66, "asymmetry": 0.0, "Vzz_axis": "along c (towards a neighbouring Pd)", "isotope": "67Zn", "quadrupole_coupling_size_MHz": 10.8, "highest_NQR_line_MHz": 3.24}}}, "ground_state": {"method": "r²SCAN", "program": "our DFT code", "energy_above_hull_meV_per_atom": 63, "magnetic_order": "none"}, "notes_on_the_results": {"notes": ["The gradient at Pd1 and Pd2 is what is left of large parts that cancel. In our repeats of gradients over 0.3 × 10²¹ V/m² that passed our other checks, our DFT code's and VASP's sizes differed by over a quarter at 3 of 36 sites of Pd and 12 of 55 of Pt.", "At Y, Mg, Pd1 and Pd2, a coarser mesh of k-points may change the gradient by up to a quarter, or by 0.04 × 10²¹ V/m² where it is small."]}, "run_times": {"this_property": ["Our DFT code, r²SCAN single point with electric field gradients, 2 runs (8 atoms): 11 s (1,728 k-points) and 13 s (3,200 k-points) on 16 vCPUs (AMD EPYC)."]}}